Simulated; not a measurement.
{"formula": "Cs4Bi2CdCl12", "space_group": "R-3m", "property": "large polarons", "method": {"name": "r²SCAN+rVV10, by Fröhlich's model and Feynman's solution of it, from the band masses, the Born charges and the vibrations at Γ, with the response to a field in r²SCAN", "program": "dft", "known_error": "In our tests on six simple semiconductors and halides, the electrons' coupling lay within 20% of the value that follows from measurements in five (listed by Devreese, arXiv:cond-mat/0004497) and was half of it in CuCl (whose measured phonon we took from memory), and holes, edges of d or f bands and compounds of Pb, Bi or Po weren't tested."}, "notes": ["Spin–orbit coupling is left out. Where an edge is made of the levels of Bi, other than s levels, it can change that carrier's mass severalfold, and the other values change with the mass.", "Masses are in electron masses, at the polar phonons' energy from each band edge, and α is the Fröhlich coupling. The model leaves out short-range forces, which can trap a carrier whatever its α.", "The remaining notes are on the crystal's structure and ground state.", "Without spin–orbit coupling, the gap in r²SCAN+rVV10 of a compound of Pb, Bi or Po can be far wider than the real one, as it is in PbTe and Bi₂Te₃.", "With spin–orbit coupling a gap in r²SCAN+rVV10 is usually too narrow, so it needn't be nearer the real one than the gap without."], "caution": "Some of these results are doubtful; see the notes after them.", "structure": {"cell": {"a": 7.524, "c": 37.013}, "sites": [["Cs", "6c", 0, 0, 0.1258], ["Cs", "6c", 0, 0, 0.3765], ["Bi", "6c", 0, 0, 0.2454], ["Cd", "3a", 0, 0, 0], ["Cl", "18h", 0.1624, 0.8376, 0.9595], ["Cl", "18h", 0.166, 0.834, 0.2073]], "relaxed_in": "r²SCAN+rVV10", "starting_structure": "a calculated one from the Open Quantum Materials Database"}, "values": {"electron_frohlich_coupling": null, "electron_polaron_binding_meV": null, "electron_polaron_mass_m_e": null, "hole_frohlich_coupling": 6.35, "hole_polaron_binding_meV": null, "hole_polaron_mass_m_e": null, "mean_longitudinal_polar_phonon_meV": 21}, "ground_state": {"method": "r²SCAN+rVV10", "program": "dft", "energy_above_hull_meV_per_atom": 0, "magnetic_order": "none"}, "notes_on_the_results": {"notes": ["ε∞ is 3.23 and ε₀ is 8.46, and 1/ε∞ − 1/ε₀, as a mean over directions, is 0.191. The longitudinal polar modes that screen most lie between 12 and 34 meV.", "Electrons: the conductivity mass is 0.54, and α uses ⟨√m⟩² = 0.54. Summed over the polar modes, α is 3.72, and with a mean phonon of 21 meV the length √(ħ/2mω) is 18.3 Å. The polaron is bound by 82.2 meV, and its mass is 1.3. None of these numbers for the electrons counts as a value, since in r²SCAN+rVV10 another valley, or a flat stretch of the band, lies within 0.05 eV of their edge, and the model leaves that out.", "Holes: the conductivity mass is 1.2, and α uses ⟨√m⟩² = 1.6. Summed over the polar modes, α is 6.35, and with a mean phonon of 21 meV the length √(ħ/2mω) is 10.7 Å. The polaron is bound by 151 meV, and its mass is 56. With the band's anisotropy, the coupling is taken to add to the polaron's mass as α = 8.53 would in a round band. By direction and band, the masses run from about 0.51 to 4.3 or more, so one mass stands for them only roughly. The polaron's binding and mass count as no value, since so strongly coupled a carrier may well trap itself and hop, which a large polaron's model doesn't describe.", "The lowest vibration at Γ, at 14 cm⁻¹, is too near zero to tell whether the crystal would distort."]}, "run_times": {"this_property": ["r²SCAN+rVV10 finite-difference Γ-point phonons with their ground state (19 atoms, 25 k-points): 96 s on 16 vCPUs (AMD EPYC).", "r²SCAN DFPT permittivity and Born charges with their ground state (19 atoms, 25 k-points, further k-points of its own for the field's response): 31 s on 16 vCPUs (AMD EPYC).", "r²SCAN+rVV10 single point with band energies (19 atoms, 25 k-points, bands at 98 k-points): 27 s on 16 vCPUs (AMD EPYC).", "r²SCAN+rVV10 single point with band energies, 3 runs (19 atoms, 25 k-points, bands at 3 k-points): 14 to 16 s each on 4 vCPUs (AMD EPYC), summing to 45 s.", "Together these used 44 vCPU-minutes."]}}